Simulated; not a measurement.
{"formula": "Ba2CaWO6", "space_group": "Fm-3m", "property": "relaxed structure and formation energy", "method": {"name": "r²SCAN", "program": "dft", "known_error": "On oxides and halides in our tests, it missed measured formation enthalpies by 0.07 eV per atom and volumes by 1% on average. Its competing phases and elements may have used one too. Put on one zero, their energies agreed within 0.13 meV per atom in nine of ten, but about one magnetic run in fifty ended in another state."}, "notes": ["The values with spin–orbit coupling rest on a further run, with no atom moved. All the others leave it out.", "The hull is built from a list of measured and predicted phases of these elements, in the same method. Most of those were relaxed by a learned potential and then loosely by DFT, which in a few left the potential's cell as it was.", "In our tests the cohesive energies of 22 transition metals missed by 0.4 eV per atom on average, and a compound carries its elements' errors in proportion.", "The formation energy is relative to bcc Ba, fcc Ca, bcc W and O₂ molecules.", "In a wide-gap oxide of Ti, V, Nb, Ta, Mo or W, the gap in r²SCAN is typically 0 to 15% below the measured edge of absorption, by our tests."], "caution": "Some of these results are doubtful; see the notes after them.", "values": {"formation_energy_eV_per_atom": -3.071, "energy_above_hull_meV_per_atom": 0, "cohesive_energy_eV_per_atom": 6.19, "band_gap_eV": 3.27, "gap_is_direct": false, "least_direct_gap_eV": 3.32, "density_g_per_cm3": 6.65, "volume_Å3_per_atom": 14.84, "magnetic_order": "none", "formation_energy_with_spin_orbit_eV_per_atom": -3.066, "band_gap_with_spin_orbit_eV": 3.25, "least_direct_gap_with_spin_orbit_eV": 3.3, "dimensions_of_bonding": 3, "is_polar": false, "nearest_neighbours_Å": {"W–O": 1.92, "Ca–O": 2.28, "Ba–O": 2.98}, "neighbours": {"Ba": "12 O at 2.98 Å [BaO₁₂ cuboctahedron]", "Ca": "6 O at 2.28 Å [CaO₆ octahedron]", "W": "6 O at 1.92 Å [WO₆ octahedron]", "O": "1 W at 1.92 Å, 1 Ca at 2.28 Å and 4 Ba at 2.98 Å"}, "shortest_distances_of_other_pairs_Å": {"Ba–Ca": 3.64, "Ba–W": 3.64}, "lowest_mixture_of_other_formulas": [{"formula": "Ba2WO5", "space_group": "Pnma", "share_of_atoms": 0.8, "formation_energy_eV_per_atom": -2.951, "structure_is_from": "the Materials Project"}, {"formula": "CaO", "space_group": "Fm-3m", "share_of_atoms": 0.2, "formation_energy_eV_per_atom": -3.219, "structure_is_from": "the Materials Project"}], "energy_above_that_mixture_meV_per_atom": -67}, "measured": ["Measured at an unlisted temperature, in space group I4/m: a = 5.937 Å and c = 8.401 Å (Day et al., Journal of Solid State Chemistry, 2011; COD 1563079). The relaxed volume is 0.3% larger. The relaxed crystal is more symmetric than the measured one: its atoms are displaced by up to 0.07 Å.", "The measured optical gap is 3.6 eV, at room temperature, from the onset of optical absorption, for the crystal whose published structure has space group I4/m (quoted by Berger and Neaton, Physical Review B, 2012).", "The measured highest Raman-active phonon that isn't an LO mode is 834 cm⁻¹, by Raman spectroscopy, on a polycrystal, for the crystal whose published structure has space group I4/m (Andrews et al., Dalton Transactions, 2015).", "Measured on Ba2CaWO6 (I4/m): band gap 3.6 eV (powder, diffuse reflectance).", "Measured on Ba2CaWO6 (I4/m): volume 14.76 Å³/atom (diffraction).", "Measured on Ba2CaWO6 (I4/m): volume 14.81 Å³/atom (diffraction)."], "structure": {"cell": {"a": 8.405}, "sites": [["Ba", "8c", 0.25, 0.25, 0.25], ["Ca", "4a", 0, 0, 0], ["W", "4b", 0.5, 0.5, 0.5], ["O", "24e", 0.2711, 0, 0]], "relaxed_in": "r²SCAN", "before_relaxation": {"source": "a calculated one from the Materials Project", "space_group": "Fm-3m", "cell": {"a": 8.524}, "sites": [["Ba", "8c", 0.25, 0.25, 0.25], ["Ca", "4a", 0, 0, 0], ["W", "4b", 0.5, 0.5, 0.5], ["O", "24e", 0.2702, 0, 0]]}}, "notes_on_the_results": {"notes": ["A learned potential took the relaxation's first steps, and DFT finished it. Its relaxation looked for no distortion of lower symmetry, except any that an order of spins or orbitals brings. A separate calculation of its harmonic phonons, in the same method, gave an imaginary mode. That may mean that the crystal would distort at 0 K. These values are for the structure as given.", "Through its 12 O, Ba shares faces with 6 Ba, 4 Ca and 4 W, and corners with 12 Ba. Through its 6 O, Ca shares faces with 8 Ba, and corners with 6 W. Through its 6 O, W shares faces with 8 Ba, and corners with 6 Ca.", "Another structure of this formula, a measured one (COD 1563079) in space group I4/m, lies 1 meV per atom below the crystal, which counts as a tie, and has nearly the same volume.", "The relaxed crystal is itself among the listed phases, one from the Materials Project, and the Materials Project or the COD lists a sample in its space group.", "No moments survive from a start with parallel spins.", "The band gap is indirect, from Γ to X. The least direct gap lies at X."]}, "run_times": {"relaxation_and_ground_state": ["The learned potential PET-MAD, first guess at the structure, which DFT may not use (10 atoms): 11 s on 4 vCPUs (AMD EPYC).", "r²SCAN single point, 3 runs (10 atoms): from 3 s (4×4×4 k-mesh) to 8 s (7×7×7 k-mesh) on 4 vCPUs (AMD EPYC), summing to 17 s.", "r²SCAN relaxation (10 atoms, 4×4×4 k-mesh, 5 steps): 8 s on 4 vCPUs (AMD EPYC).", "r²SCAN single point with band energies, 3 runs (10 atoms, 4×4×4 k-mesh): from 5 s (bands at 6 k-points) to 8 s (bands at 33 k-points) on 4 vCPUs (AMD EPYC), summing to 20 s.", "r²SCAN+SOC single point with band energies (10 atoms, 4×4×4 k-mesh, bands at 8 k-points): 10 s on 4 vCPUs (AMD EPYC).", "Together these used 4.4 vCPU-minutes."]}}